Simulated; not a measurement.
{"reaction": "[Zn(H₂O)₆]²⁺ + CO₃²⁻ ⇌ [Zn(HCO₃)(OH)(H₂O)₄] + H₂O", "what": "Binding of CO₃²⁻, to give Zn(II) with 1 × carbonate, at a net charge of 0", "ligand": {"name": "carbonate", "as_a_neutral_molecule": "H₂CO₃", "SMILES_without_its_movable_protons,_and_with_its_donors_numbered": "[O-:1]C([O-:2])=[O:3]"}, "about": "An equilibrium in water at 25 °C and infinite dilution, of the sort that decides what wet etches, cleans and polishes dissolve and keep in solution. A complex here has one central atom, and is given in its lowest form found, with whatever number of bound waters that has. Ions and ligands are crossed to fill series, so many of these species would really precipitate, polymerise or react further, or form too slowly to be seen, and none of that is considered.", "series": ["Binding of CO₃²⁻, to give M(II) with 1 × carbonate, at a net charge of 0", "Binding of L, with a charge of −2, to give Zn(II) with 1 × L, at a net charge of 0", "Binding of CO₃²⁻, to give Zn(II) with n × carbonate, at a net charge of +2 − 2n"], "method": {"solvent": "There are two models of the water, both inside a continuum. The fuller one gives each solute 12 explicit outer waters, beyond any that are bound to its centre. The other has no outer waters. The continuum has no hydrogen bonds, and hydrates small or highly charged ions too weakly, so without outer waters a reaction that neutralises charge is often too favourable by many powers of ten.", "structures": "The learned potential OrbMol-v2, with a cheap continuum and corrections from DFT, searched the number of bound waters, the donors, the protons' places, the shape and the conformation. The lowest forms were then relaxed in B3LYP-D4 by PySCF, in C-PCM water with SMD's radii, with def2-SVP on H to F, def2-TZVP on heavier atoms (less the main groups' f functions), and diffuse functions on N, chalcogens and halogens. They were ranked by their free energy in ωB97M-V, the main method, less 8 kJ/mol for each bound water, which is our estimate of its gain from outer waters. The lowest was given outer waters, as were any close second and any likely form with one or two more bound waters, which may last only among outer ones. The lowest of those was then taken, by that method and the potential's vibrations, or by DFT's own where those were in doubt. It's used in every method. The model with no outer waters uses the form from which that cluster was begun, which needn't be its own lowest. Except under its clusters, a species is described below as it is with no outer waters.", "outer_waters": "The learned potential searched about 250 arrangements of the outer waters on that form, and B3LYP-D4 relaxed the whole of the likeliest cluster in which the solute keeps its protons and ligands. Its vibrations are from one-sided differences of DFT's forces, less the potential's estimate of their anharmonic error. A solute X has the chemical potential of X(H₂O)₁₂, less that of (H₂O)₁₂ at a twelfth of the liquid's concentration. One minimum so stands for the liquid's many arrangements. Bound waters may come off as it relaxes, which leaves more than 12 outer ones, and those further ones are subtracted at water's own chemical potential. The solute's conformation isn't searched again among the waters, so it may keep an inner hydrogen bond that they would really open. A free ligand, or an ion with only water's ligands, usually has the mean of two or three independent searches. Any CCSD(T) value with outer waters is ωB97M-V's, plus what CCSD(T) changes in the reaction without them, in which each proton is for this counted as H₃O⁺ less H₂O. There is none if a species has another form among the waters.", "free_energies": "All methods share the terms for nuclear motion: a rigid rotor with B3LYP-D4's unscaled harmonic vibrations, from differences of its forces, with Grimme's free-rotor entropy for modes under about 100 cm⁻¹. Small imaginary wavenumbers, which waters' nearly free turns often give, count as real. The terms include the spin's multiplicity and the symmetry number, which for a complex and its clusters is that of its donors on the nearest ideal polyhedron, halved if it's chiral and its ligand isn't. A linear complex has the whole molecule's, if that is larger. Other forms, conformers and orbital degeneracy aren't counted. Solutes are at 1 mol/L, and water is the pure liquid.", "energies": "Final energies are single points by PySCF, in the def2-TZVPD basis with density fitting, in SMD's continuum of water at 25 °C, with SMD18's radii for Br and I and at least 2 Å for each metal. Elements past Kr have def2's scalar-relativistic core potentials, and there is no other relativity, no spin–orbit coupling and no counterpoise correction. The second continuum is C-PCM, with 1.2 times the van der Waals radii (1.32 Å for H, and at least 2.4 Å for metals) and no surface tensions. The values in a vacuum are on the same structures. There most ions with two or more negative charges don't bind their last electrons, which only the basis holds in. CCSD(T) is a composite estimate of its basis limit in a vacuum, with ωB97M-V's solvation energy added: Hartree–Fock in quadruple zeta, MP2's correlation extrapolated from triple and quadruple zeta (both by PySCF), and Psi4's DLPNO-CCSD(T) less its local MP2 in triple zeta, with its normal cut-offs, but for a tight one on pairs and looser ones on triples. The bases are jun-cc-pV(n+d)Z for H, B to F and Al to Cl, cc-pwCVnZ for the d block, and aug-cc-pwCVnZ less its highest diffuse shell for the heavier p block, with core potentials from Cu on. The d block's outer cores and the heavier p block's d shells are correlated, and other cores are frozen. On 14 small reactions of ours, the local approximation was 0.014 eV (0.6% of their mean size) from canonical CCSD(T) on average, and at most 0.04 eV (3%), and bound every complex a little too weakly.", "water": "With outer waters, a water molecule's chemical potential is the step from (H₂O)₁₂ to (H₂O)₁₃, by the means of about 16 searches of each. Without them, it's that of one molecule in the continuum, at 55.34 mol/L.", "properties": "Charges, spins and Wiberg's bond orders are of ωB97M-V's orbitals in SMD, in intrinsic atomic orbitals that are built on the free atoms' Hartree–Fock orbitals. The frontier levels are that calculation's too, where the lowest empty one is often a diffuse state, and the dipole is about the centre of mass.", "tests": "Of 464 species that were searched again with twice the starts, 13 came out over 14 kJ/mol lower with outer waters, which is 2.5 powers of ten in a constant, and 13 as much higher. The largest fall was 25 kJ/mol. Of 925 searches of outer waters on ions that had several, 1 ended over 25 kJ/mol above their middle one, or the lower of two. Such a stray is left out, but wouldn't be noticed in a complex with a ligand, which nearly always has only one. In 189 reactions with no outer waters, ωB97M-V/def2-QZVPPD was 2.9 kJ/mol from the main method on average (4.2% of their free energies' mean size). In 189 reactions with no outer waters, ωB97M-V by Psi4 was 0.9 kJ/mol from the main method on average (1.3% of their free energies' mean size).", "runs": "The runs below include those on rival forms, whose warnings needn't apply to the forms that are used."}, "results": [{"model": "with 12 outer waters", "equation": "[Zn(H₂O)₆]²⁺ + CO₃²⁻ ⇌ [Zn(HCO₃)(OH)(H₂O)₄] + H₂O", "known_error": "Against 553 binding constants that were measured, or follow from measured constants, ωB97M-V's values with 12 outer waters were 2.5 powers of ten off on average (50% of their mean size), with a mean error of +1.8. The other methods' average misses were: PBE0-D3(BJ) 3.3, r²SCAN-D4 2.9, CCSD(T) 2.5 (on 131). Between like-charged cases that differ only in the ion or the ligand, the 2741 changes were off by 67% of their measured mean size, and 92% of the 1754 of a power of ten or more had the right sign. Within one oxidation state, the 2708 changes were off by 67% of their measured mean size, and 92% of the 1736 of a power of ten or more had the right sign. The check of ωB97M-V, whose marks were 2 powers of ten, 50% and 85%, was missed. For the 172 with a ligand that we class, like this one, as binding by two donors, the mean error was +2.3, with a standard deviation of 1.8. For the 77 with this case's charges, the mean error was +2.1, with a standard deviation of 2.1. For the 45 with this ion, the mean error was +2.7, with a standard deviation of 2.1. For the 5 with this ligand, the mean error was +3.2, with a standard deviation of 1.6.", "scatter": "Independent searches of one solute's outer waters scatter by about 6 kJ/mol, which here is a standard deviation of about 1.3 in the value.", "log₁₀ K of binding": {"ωB97M-V": 5.2, "PBE0-D3(BJ)": 5.7, "r²SCAN-D4": 5.8}, "agreement": "The 3 methods agree in sign, and span 0.6, or 12% of ωB97M-V's value. They share the structures and the model of the water, whose errors aren't in that spread."}, {"model": "with no outer waters", "equation": "[Zn(H₂O)₆]²⁺ + CO₃²⁻ ⇌ [Zn(HCO₃)(OH)(H₂O)₃] + 2 H₂O", "known_error": "Against 553 binding constants that were measured, or follow from measured constants, ωB97M-V's values with no outer waters were 9.3 powers of ten off on average (185% of their mean size), with a mean error of +9.3. The other methods' average misses were: PBE0-D3(BJ) 10.0, r²SCAN-D4 10.1, LC-ωPBE-D3(BJ) 10.4, CCSD(T) 9.1 (on 188). Between like-charged cases that differ only in the ion or the ligand, the 2741 changes were off by 121% of their measured mean size, and 93% of the 1754 of a power of ten or more had the right sign. Within one oxidation state, the 2708 changes were off by 120% of their measured mean size, and 93% of the 1736 of a power of ten or more had the right sign. The check of ωB97M-V, whose marks were 2 powers of ten, 50% and 85%, was missed. For the 172 with a ligand that we class, like this one, as binding by two donors, the mean error was +9.8, with a standard deviation of 4.6. For the 77 with this case's charges, the mean error was +10.2, with a standard deviation of 3.4. For the 45 with this ion, the mean error was +8.0, with a standard deviation of 5.3. For the 5 with this ligand, the mean error was +12.5, with a standard deviation of 2.1.", "log₁₀ K of binding": {"ωB97M-V": 15.1, "PBE0-D3(BJ)": 16.0, "r²SCAN-D4": 16.1, "LC-ωPBE-D3(BJ)": 15.5, "CCSD(T)": 17.9}, "agreement": "The 5 methods agree in sign, and span 2.8, or 19% of ωB97M-V's value. They share the structures and the model of the water, whose errors aren't in that spread.", "in_another_continuum": {"ωB97M-V in C-PCM": 26.8}}], "free_energy's_parts_kJ_per_mol": {"ωB97M-V energy in a vacuum": -1851.9, "ωB97M-V SMD solvation": 1780.9, "B3LYP-D4 nuclear motion, with spin and symmetry": -15.1, "total with no outer waters": -86.1, "ωB97M-V change to the model with outer waters": 56.4, "total with 12 outer waters": -29.8}, "species": [{"species": "[Zn(H₂O)₆]²⁺", "spin": "singlet", "coordination_number": 6, "shape": "octahedral", "bonds_to_the_centre": [{"donor": "H₂O", "B3LYP-D4_lengths_Å": [2.12, 2.12, 2.121, 2.125, 2.128, 2.128], "ωB97M-V_bond_orders": [0.11, 0.11, 0.11, 0.11, 0.11, 0.11]}], "ωB97M-V_charges_e": {"Zn": 1.58, "H₂O, on average": 0.07}, "most_positive_proton": {"on": "O", "ωB97M-V_charge_e": 0.436, "B3LYP-D4_bond_length_Å": 0.971}, "ωB97M-V_levels_eV": {"highest filled": -12.048, "lowest empty": 0.319}, "ωB97M-V_dipole_D": 6.14, "ωB97M-V_SMD_solvation_energy_kJ_per_mol": -912.2, "CCSD_T1_diagnostic": 0.0096, "B3LYP-D4_zero_point_energy_kJ_per_mol": 382.4, "B3LYP-D4_symmetric_stretch_of_the_bonds_to_the_centre_cm⁻¹": 347, "symmetry_number": 24, "searched": {"relaxations by the learned potential": 264, "constitutions ranked by DFT": 9, "forms that DFT began to relax": 6}, "other_forms": [{"form": "[Zn(H₂O)₅]²⁺", "spin": "singlet", "shape": "trigonal bipyramidal", "donors": {"H₂O": 5}, "free_energy_above_it_with_no_outer_waters_kJ_per_mol": {"ωB97M-V": 15.4, "PBE0-D3(BJ)": 12.4, "r²SCAN-D4": 18.5, "LC-ωPBE-D3(BJ)": 10.0}}], "its_clusters_with_outer_waters": [{"hydrogen_bonds_given_to_the_outer_waters": 12, "hydrogen_bonds_taken_from_them": 5, "ωB97M-V_charge_on_them_e": 0.56, "B3LYP-D4_bonds_to_the_centre_Å": {"H₂O": [2.102, 2.126, 2.15, 2.161, 2.169, 2.171]}, "ωB97M-V_chemical_potential_less_that_with_no_outer_waters_kJ_per_mol": -14.2}, {"hydrogen_bonds_given_to_the_outer_waters": 12, "hydrogen_bonds_taken_from_them": 5, "ωB97M-V_charge_on_them_e": 0.54, "B3LYP-D4_bonds_to_the_centre_Å": {"H₂O": [2.125, 2.137, 2.139, 2.141, 2.162, 2.184]}, "ωB97M-V_chemical_potential_less_that_with_no_outer_waters_kJ_per_mol": -15.3}, {"hydrogen_bonds_given_to_the_outer_waters": 11, "hydrogen_bonds_taken_from_them": 4, "ωB97M-V_charge_on_them_e": 0.56, "B3LYP-D4_bonds_to_the_centre_Å": {"H₂O": [2.119, 2.123, 2.126, 2.138, 2.162, 2.198]}, "ωB97M-V_chemical_potential_less_that_with_no_outer_waters_kJ_per_mol": -17.9}]}, {"species": "CO₃²⁻", "spin": "singlet", "ωB97M-V_most_negative_donor's_charge_e": -0.93, "ωB97M-V_levels_eV": {"highest filled": -8.103, "lowest empty": 1.216}, "ωB97M-V_dipole_D": 0.0, "ωB97M-V_SMD_solvation_energy_kJ_per_mol": -1076.3, "CCSD_T1_diagnostic": 0.0202, "B3LYP-D4_zero_point_energy_kJ_per_mol": 35.7, "symmetry_number": 6, "searched": {"relaxations by the learned potential": 132, "constitutions ranked by DFT": 1, "forms that DFT began to relax": 3}, "its_clusters_with_outer_waters": [{"hydrogen_bonds_given_to_the_outer_waters": 0, "hydrogen_bonds_taken_from_them": 8, "ωB97M-V_charge_on_them_e": -0.66, "ωB97M-V_chemical_potential_less_that_with_no_outer_waters_kJ_per_mol": -55.6}, {"hydrogen_bonds_given_to_the_outer_waters": 0, "hydrogen_bonds_taken_from_them": 8, "ωB97M-V_charge_on_them_e": -0.66, "ωB97M-V_chemical_potential_less_that_with_no_outer_waters_kJ_per_mol": -47.8}, {"hydrogen_bonds_given_to_the_outer_waters": 0, "hydrogen_bonds_taken_from_them": 7, "ωB97M-V_charge_on_them_e": -0.65, "ωB97M-V_chemical_potential_less_that_with_no_outer_waters_kJ_per_mol": -48.0}]}, {"species": "[Zn(HCO₃)(OH)(H₂O)₃]", "spin": "singlet", "coordination_number": 5, "shape": "trigonal bipyramidal", "opposite_each_other": ["H₂O and H₂O"], "bonds_to_the_centre": [{"donor": "O of HCO₃", "B3LYP-D4_lengths_Å": [2.025], "ωB97M-V_bond_orders": [0.15]}, {"donor": "OH", "B3LYP-D4_lengths_Å": [1.917], "ωB97M-V_bond_orders": [0.25]}, {"donor": "H₂O", "B3LYP-D4_lengths_Å": [2.102, 2.176, 2.218], "ωB97M-V_bond_orders": [0.11, 0.1, 0.08]}], "ωB97M-V_charges_e": {"Zn": 1.55, "HCO₃": -0.8, "H₂O, on average": 0.03, "OH": -0.84}, "the_ligands'_movable_protons_are_on": {"O": 1}, "most_positive_proton": {"on": "O", "ωB97M-V_charge_e": 0.436, "B3LYP-D4_bond_length_Å": 0.971}, "ωB97M-V_levels_eV": {"highest filled": -10.185, "lowest empty": 0.517}, "ωB97M-V_dipole_D": 7.08, "ωB97M-V_SMD_solvation_energy_kJ_per_mol": -146.0, "CCSD_T1_diagnostic": 0.0129, "B3LYP-D4_zero_point_energy_kJ_per_mol": 297.4, "symmetry_number": 1, "searched": {"relaxations by the learned potential": 176, "constitutions ranked by DFT": 23, "forms that DFT began to relax": 9}, "other_forms": [{"form": "[Zn(HCO₃)(OH)(H₂O)₂]", "spin": "singlet", "shape": "tetrahedral", "donors": {"O of HCO₃": 1, "OH": 1, "H₂O": 2}, "the_ligands'_movable_protons_are_on": {"O": 1}, "free_energy_above_it_with_no_outer_waters_kJ_per_mol": {"ωB97M-V": -2.1, "PBE0-D3(BJ)": -6.0, "r²SCAN-D4": 0.7, "LC-ωPBE-D3(BJ)": -8.7}}, {"form": "[Zn(CO₃)(H₂O)₃]", "spin": "singlet", "shape": "trigonal bipyramidal", "donors": {"O of CO₃": 2, "H₂O": 3}, "free_energy_above_it_with_no_outer_waters_kJ_per_mol": {"ωB97M-V": 0.4, "PBE0-D3(BJ)": 1.7, "r²SCAN-D4": 6.0, "LC-ωPBE-D3(BJ)": -3.4}}], "B3LYP-D4_atoms_Å": "Zn 0.000 0.000 0.000; O 2.054 2.660 -0.139; C 2.526 1.589 0.289; O 1.923 0.477 0.418; O 3.828 1.611 0.660; O -0.415 1.991 -0.774; O -1.138 0.608 1.660; O 0.382 -1.802 1.236; O -0.687 -1.069 -1.435; H 0.478 2.415 -0.629; H 4.088 0.729 0.977; H -0.551 1.977 -1.734; H -1.505 -0.118 2.190; H -1.885 1.194 1.456; H 0.167 -2.620 0.759; H 1.320 -1.889 1.473; H -1.015 -0.503 -2.148", "forms_compared_with_outer_waters": {"about": "Each is from its own search, and as DFT left it. Their free energies are by ωB97M-V and the learned potential's vibrations, and are unsure by about 10 kJ/mol. ", "forms": [{"form": "[Zn(HCO₃)(OH)(H₂O)₄]", "spin": "singlet", "shape": "octahedral", "donors": {"O of HCO₃": 1, "H₂O": 4, "OH": 1}, "the_ligands'_movable_protons_are_on": {"O": 1}, "free_energy_kJ_per_mol": 0}, {"form": "[Zn(HCO₃)(OH)(H₂O)₂]", "spin": "singlet", "shape": "tetrahedral", "donors": {"O of HCO₃": 1, "OH": 1, "H₂O": 2}, "the_ligands'_movable_protons_are_on": {"O": 1}, "free_energy_kJ_per_mol": 0}, {"form": "[Zn(HCO₃)(OH)(H₂O)₃]", "spin": "singlet", "shape": "trigonal bipyramidal", "donors": {"O of HCO₃": 1, "H₂O": 3, "OH": 1}, "the_ligands'_movable_protons_are_on": {"O": 1}, "free_energy_kJ_per_mol": 1}]}, "its_clusters_with_outer_waters": [{"its_form_in_this_cluster": {"form": "[Zn(HCO₃)(OH)(H₂O)₄]", "spin": "singlet", "shape": "octahedral", "donors": {"O of HCO₃": 1, "H₂O": 4, "OH": 1}, "the_ligands'_movable_protons_are_on": {"O": 1}}, "hydrogen_bonds_given_to_the_outer_waters": 8, "hydrogen_bonds_taken_from_them": 5, "ωB97M-V_charge_on_them_e": 0.1, "B3LYP-D4_bonds_to_the_centre_Å": {"O of HCO₃": [2.074], "OH": [2.001], "H₂O": [2.186, 2.211, 2.211, 2.213]}, "ωB97M-V_chemical_potential_less_that_with_no_outer_waters_kJ_per_mol": -28.0}], "the_first_cluster's_B3LYP-D4_atoms_Å": "Zn 0.000 0.000 0.000; O -2.336 -2.478 -0.574; C -2.500 -1.359 -1.129; O -1.651 -0.425 -1.181; O -3.681 -1.147 -1.736; O -0.517 2.065 -0.602; O -1.400 0.261 1.692; O 0.088 -2.107 0.577; O 1.630 0.633 0.972; O 1.218 -0.339 -1.814; H -3.736 -0.188 -2.033; H 0.098 2.734 -0.246; H -0.680 2.235 -1.567; H -1.089 0.970 2.303; H -2.200 0.660 1.287; H 0.731 -2.564 -0.006; H -0.800 -2.398 0.243; H 1.829 0.112 1.762; H 0.806 -0.145 -2.694; H 2.045 0.193 -1.735; O -3.144 2.044 0.319; H -3.262 2.694 1.049; H -2.222 2.186 0.005; O 1.657 -2.995 -1.548; H 2.569 -3.298 -1.663; H 1.648 -2.027 -1.755; O -0.724 2.521 3.159; H 0.017 2.862 2.590; H -0.381 2.502 4.064; O -0.805 -3.909 -2.473; H -1.358 -3.550 -1.747; H 0.113 -3.671 -2.210; O 1.166 3.144 1.345; H 1.972 3.656 1.509; H 1.449 2.169 1.256; O -1.635 -2.125 -4.381; H -2.519 -1.869 -4.074; H -1.320 -2.789 -3.713; O -0.044 0.036 -4.184; H 0.494 0.091 -4.988; H -0.629 -0.764 -4.295; O -1.101 4.474 -4.767; H -1.960 4.900 -4.911; H -0.552 5.167 -4.367; O -3.866 1.455 -2.322; H -3.806 1.762 -1.390; H -3.000 1.734 -2.706; O 3.437 0.952 -0.898; H 3.512 1.906 -1.049; H 2.833 0.857 -0.095; O -1.323 2.227 -3.163; H -1.234 3.021 -3.738; H -0.872 1.484 -3.632; O -3.156 3.676 2.564; H -3.043 4.626 2.413; H -2.265 3.351 2.841"}], "run_times": ["a search by a learned potential (OrbMol-v2, with a cheap continuum), with single points by B3LYP-D4 in C-PCM water in PySCF, 3 runs (3 to 22 atoms): 18 to 226 s each on 8 vCPUs (AMD EPYC).", "relaxation of the likeliest forms by B3LYP-D4 in C-PCM water, in PySCF, 2 runs (19 to 20 atoms): 412 to 485 s each on 8 vCPUs (AMD EPYC).", "a search by a learned potential (OrbMol-v2, with a cheap continuum), with single points and forces by B3LYP-D4 in C-PCM water in PySCF, 2 runs (19 to 20 atoms): 164 to 494 s each on 8 vCPUs (AMD EPYC).", "relaxation of the likeliest forms by B3LYP-D4 in C-PCM water, in PySCF, 2 runs (3 to 4 atoms): 17 to 41 s each on 4 vCPUs (AMD EPYC, Intel Xeon).", "vibrations by B3LYP-D4 in C-PCM water, in PySCF, 2 runs (3 to 4 atoms): 5 to 15 s each on 4 vCPUs (AMD EPYC, Intel Xeon).", "def2-TZVPD single points in PySCF, in four functionals in SMD water, and in ωB97M-V also in C-PCM and a vacuum, 9 runs (3 to 19 atoms): 11 to 327 s each on 4 vCPUs (AMD EPYC, Intel Xeon).", "vibrations by B3LYP-D4 in C-PCM water, in PySCF, 5 runs (14 to 19 atoms): 155 to 260 s each on 16 vCPUs (AMD EPYC).", "a search of outer waters by a learned potential (OrbMol-v2, with a cheap continuum), 9 runs (40 to 56 atoms): 610 to 1,426 s each on 32 vCPUs (AMD EPYC).", "relaxation with outer waters by B3LYP-D4 in C-PCM water, in PySCF, 9 runs (40 to 56 atoms): 580 to 1,466 s each on 16 vCPUs (AMD EPYC, Intel Xeon).", "vibrations with outer waters by B3LYP-D4 in C-PCM water, in PySCF, 12 runs (40 to 56 atoms): 899 to 2,540 s each on 32 vCPUs (AMD EPYC, Intel Xeon).", "def2-TZVPD single points in PySCF, in three functionals in SMD water, 5 runs (50 to 55 atoms): 1,024 to 2,055 s each on 16 vCPUs (AMD EPYC, Intel Xeon).", "def2-TZVPD single points in PySCF, in three functionals in SMD water, 3 runs (40 atoms): 715 to 918 s each on 8 vCPUs (AMD EPYC, Intel Xeon).", "a search for forms with more bound waters by a learned potential (OrbMol-v2, with a cheap continuum), with single points by B3LYP-D4 in C-PCM water in PySCF (20 atoms): 62 s on 8 vCPUs (AMD EPYC).", "def2-TZVPD single points in PySCF, in three functionals in SMD water (56 atoms): 679 s on 32 vCPUs (AMD EPYC)."]}